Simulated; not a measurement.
{"formula": "Sr4NTe2", "space_group": "I4/mmm", "property": "optical response and colour of a metal", "method": {"name": "r²SCAN+rVV10", "program": "dft", "known_error": "In our tests on 21 metals, its reflectance near 633 nm missed the measured one by 4 percentage points in the median, but by 19 to 28 in copper, TiN and AuAl₂, and in an earlier test by 38 in VN."}, "notes": ["The spectrum is that of independent particles, without local fields or spin–orbit coupling. The free electrons' damping isn't calculated, but taken as 0.1 eV. The transitions between bands are smeared by 0.1 eV, and their lifetimes, which would smooth peaks and dips, are left out.", "A reflectance is a flat surface's at normal incidence, and the colour is that of its mirror reflection in daylight. They and ε are means over polarisations. The film is free-standing and has that mean ε, and the sunlight is AM1.5G. The sphere is far smaller than the wavelength, and a value for a range is a mean over photon energy. The dip is the lowest clear local minimum from 390 to 750 nm, and its place is only rough.", "The lowest plasmon is taken as the first energy at which ε₁ rises through zero with an ε₂ under 2, or under 5 if that zero is sharp. The strongest peak of energy loss can lie far higher."], "structure": {"cell": {"a": 5.111, "c": 16.525}, "sites": [["Sr", "4c", 0, 0.5, 0], ["Sr", "4e", 0, 0, 0.1582], ["N", "2a", 0, 0, 0], ["Te", "4e", 0, 0, 0.3598]], "relaxed_in": "r²SCAN+rVV10", "starting_structure": "a calculated one from the Alexandria database"}, "values": {"unscreened_plasma_energy_of_free_electrons_eV": 2.56, "least_unscreened_plasma_energy_over_polarisations_eV": 1.41, "polarisation_of_plasmon_and_onset": "across c", "lowest_plasmon_eV": 1.65, "interband_onset_eV": null, "width_of_clear_window_above_plasmon_eV": 0.0, "reflectance_percent": {"450 nm": 18, "550 nm": 13, "633 nm": 8, "650 nm": 7}, "permittivity_at_633_nm": {"ε1": 3.1, "ε2": 0.58}, "dip_in_reflectance": {"wavelength_nm": 670, "reflectance_percent": 7}, "interband_ε2": {"0.5 eV": 19, "0.75 eV": 11, "1 eV": 3.5, "1.25 eV": 1.8, "1.5 eV": 1.2, "2 eV": 0.53, "3 eV": 2.7, "5 eV": 8.2}, "colour_CIELAB": {"L*": 42, "a*": -3, "b*": -12, "C*": 12}, "sunlight_absorbed_by_an_opaque_piece_percent": 70, "daylight_through_a_10_nm_film_percent": 87, "width_of_hyperbolic_range_eV": 0.09, "absorption_of_a_small_sphere_in_water_um2_per_um3": {"400 to 700 nm": 5.2, "700 to 1350 nm": 22}, "mean_interband_ε2_from_800_to_2500_nm": 6.6}, "ground_state": {"method": "r²SCAN+rVV10", "program": "dft", "energy_above_hull_meV_per_atom": 102, "magnetic_order": "none"}, "notes_on_the_results": {"notes": ["The free electrons' plasma energy is 2.56 eV (3.0 across c and 1.4 along c). The plasmon is given for light polarised across c, where the crystal conducts best. With the transitions between bands, the lowest plasmon lies at 1.65 eV, where that polarisation's ε₁ rises through zero and ε₂, with the free electrons' part, is 1.3. By axis, the lowest plasmons are: 1.65 eV across c and 1.20 eV (a zero at 0.30 eV is too damped) along c.", "Up to 8 eV, the mean ε₂ of the transitions between bands has local peaks of 3.8 at 3.8 eV and 10 at 4.7 eV. For light polarised across c, the ε₂ of the transitions between bands is already over 1 at 0.3 eV, the lowest energy that is looked at, so no onset is given. But it falls under 1 higher up. Counting only energies below 5 eV, it stays there longest from 1.72 eV, and that stretch ends at 2.14 eV. It is over 1 at the plasmon, so no clear window, in which it would stay under 1, opens there.", "At 633 nm, by axis, ε is 2.1 + 0.75i across c and 5.2 + 0.24i along c. Depending on the polarisation, it reflects 5% across c and 15% along c, a contrast of 11 points by the unrounded values.", "Between 0.5 and 5 eV, a small sphere of it in water absorbs with its most prominent peak at 1.31 eV, where its cross-section for each volume is 41 μm² per μm³ and ε is −3.0 + 2.3i for the polarisation that absorbs most. The sphere's plasmon needs ε₁ near −3.5 and a small ε₂.", "From 1.30 eV to 1.39 eV the crystal is hyperbolic: ε₁ is negative for one polarisation and positive for another, and in both larger in size than ε₂. The loss matters least at 1.32 eV, where ε is −2.9 + 2.3i across c and 1.3 + 0.94i along c. Its lower end is set by the positive ε₁, and just beyond it ε is 0.98 + 1.1i along c. Its upper end is set by the negative ε₁, and just beyond it ε is −1.9 + 2.0i across c."]}, "run_times": {"this_property": ["r²SCAN+rVV10 single point with independent-particle optics (7 atoms, 288 k-points, 144-point k-mesh for the optics, 120 bands, k·p interpolation between the k-points): 84 s on 4 vCPUs (Intel Xeon)."]}}